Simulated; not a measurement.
{"formula": "Nb3Rh", "space_group": "Pm-3n", "property": "phonon spectrum", "method": {"name": "harmonic phonons by finite displacements in r²SCAN", "program": "The DFT code for the forces and phonopy 4.13 for the interpolation, with our own scripts for the force constants and sums", "known_error": "In our tests on crystals that r²SCAN makes metals without moments, the entropy at 298 K was typically 2% from the measured one and at worst 13% too low (13 crystals), the highest optical frequency at Γ, without any longitudinal shift, typically 4% and at worst 14% (14), and the zone's boundary wasn't tested."}, "notes": ["The force constants are from frozen waves at 4 distinct wavevectors, on a superlattice that is at least 10 Å across.", "The electrons are smeared by 0.15 eV, which weakens any anomaly that comes from the Fermi surface.", "The sums over the modes are given whether or not the crystal survives to each temperature, and leave out anharmonicity, thermal expansion and the electrons' part.", "The k-points can move a metal's low modes far: in our tests a denser mesh raised one by half in one metal, and made a large imaginary one real in another.", "An instability that the Fermi surface causes between the calculated wavevectors could be missed, as could a weak one to a uniform strain.", "The Debye temperature is that of a Debye spectrum with the same mean frequency, and can lie far from the usual one, which rests on the sound waves.", "The dispersion's lines are in the reciprocal axes of the conventional cell, and run from Γ up to the wave that doubles the primitive cell. A point with * is interpolated, which is least sure for the lowest branches, and can make a real mode imaginary."], "structure": {"cell": {"a": 5.149}, "sites": [["Nb", "6c", 0.25, 0, 0.5], ["Rh", "2a", 0, 0, 0]], "relaxed_in": "r²SCAN", "starting_structure": "a measured one from the Crystallography Open Database"}, "values": {"has_imaginary_modes": false, "highest_frequency_cm-1": 299, "optical_frequencies_at_gamma_cm-1": [110, 110, 110, 124, 124, 124, 151, 151, 151, 169, 169, 169, 191, 191, 191, 209, 209, 209, 279, 279, 299], "frequencies_at_zone_boundary_cm-1": {"X": [79, 79, 89, 89, 109, 109, 142, 142, 143, 143, 146, 146, 169, 169, 179, 179, 193, 193, 207, 207, 219, 219, 292, 292], "M": [106, 107, 107, 114, 123, 136, 137, 137, 143, 146, 153, 153, 156, 167, 167, 181, 182, 201, 212, 212, 218, 222, 222, 295], "R": [124, 124, 124, 124, 124, 124, 134, 134, 134, 134, 156, 156, 156, 156, 156, 156, 187, 187, 225, 225, 225, 225, 225, 225]}, "dispersion_cm-1": {"(ζ, 0, 0)": {"ζ = 0": [0, 0, 0, 110, 110, 110, 124, 124, 124, 151, 151, 151, 169, 169, 169, 191, 191, 191, 209, 209, 209, 279, 279, 299], "ζ = 1/8*": [23, 23, 51, 110, 110, 118, 122, 122, 125, 150, 150, 154, 164, 164, 167, 191, 192, 192, 207, 211, 211, 276, 281, 297], "ζ = 1/4*": [44, 44, 99, 108, 108, 115, 115, 129, 139, 149, 149, 155, 155, 161, 163, 189, 192, 192, 201, 215, 215, 263, 284, 295], "ζ = 3/8*": [64, 64, 101, 101, 109, 109, 135, 136, 146, 146, 147, 147, 153, 170, 175, 185, 188, 193, 193, 218, 218, 239, 289, 294], "ζ = 1/2": [79, 79, 89, 89, 109, 109, 142, 142, 143, 143, 146, 146, 169, 169, 179, 179, 193, 193, 207, 207, 219, 219, 292, 292]}, "(ζ, ζ, 0)": {"ζ = 0": [0, 0, 0, 110, 110, 110, 124, 124, 124, 151, 151, 151, 169, 169, 169, 191, 191, 191, 209, 209, 209, 279, 279, 299], "ζ = 1/8*": [32, 45, 64, 109, 116, 119, 120, 123, 124, 150, 150, 155, 160, 161, 167, 185, 191, 197, 207, 211, 212, 276, 279, 295], "ζ = 1/4*": [61, 85, 109, 113, 114, 123, 124, 137, 139, 141, 146, 151, 155, 159, 163, 178, 183, 201, 205, 210, 213, 265, 269, 292], "ζ = 3/8*": [85, 109, 111, 114, 125, 126, 127, 140, 143, 144, 153, 154, 155, 165, 169, 178, 180, 194, 203, 210, 213, 244, 246, 294], "ζ = 1/2": [106, 107, 107, 114, 123, 136, 137, 137, 143, 146, 153, 153, 156, 167, 167, 181, 182, 201, 212, 212, 218, 222, 222, 295]}, "(ζ, ζ, ζ)": {"ζ = 0": [0, 0, 0, 110, 110, 110, 124, 124, 124, 151, 151, 151, 169, 169, 169, 191, 191, 191, 209, 209, 209, 279, 279, 299], "ζ = 1/8*": [50, 50, 73, 115, 118, 118, 122, 122, 122, 149, 149, 156, 156, 163, 163, 186, 186, 200, 207, 211, 211, 277, 277, 292], "ζ = 1/4*": [90, 90, 111, 122, 122, 127, 135, 137, 137, 140, 140, 154, 154, 156, 158, 177, 177, 202, 205, 207, 207, 268, 268, 273], "ζ = 3/8*": [112, 112, 119, 128, 128, 132, 132, 136, 140, 140, 143, 150, 155, 155, 165, 165, 194, 195, 199, 204, 204, 248, 250, 250], "ζ = 1/2": [124, 124, 124, 124, 124, 124, 134, 134, 134, 134, 156, 156, 156, 156, 156, 156, 187, 187, 225, 225, 225, 225, 225, 225]}}, "density_of_states": {"bin_width_cm-1": 20, "percent_of_modes": [0, 0, 1, 2, 4, 13, 15, 21, 11, 9, 12, 3, 2, 3, 4]}, "mean_frequency_cm-1": 165, "mean_frequency_by_element_cm-1": {"Nb": 172, "Rh": 143}, "debye_temperature_of_the_mean_frequency_K": 316, "widest_gap_cm-1": 0, "zero_point_energy_meV_per_atom": 30.6, "vibrational_free_energy_meV_per_atom": {"50 K": 30, "100 K": 27, "200 K": 9, "298 K": -20, "600 K": -151, "1000 K": -385}, "vibrational_entropy_J_per_K_mol_atoms": {"50 K": 2.3, "100 K": 10.1, "200 K": 23.6, "298 K": 32.7, "600 K": 49.6, "1000 K": 62.3}, "isochoric_heat_capacity_J_per_K_mol_atoms": {"50 K": 6.3, "100 K": 16.0, "200 K": 22.0, "298 K": 23.6, "600 K": 24.6, "1000 K": 24.8}, "isochoric_specific_heat_at_298_K_J_per_g_K": 0.247, "mean_on_site_force_constant_N_per_m": {"Nb": 178, "Rh": 131}, "rms_displacement_along_one_axis_at_298_K_Å": {"Nb": 0.064, "Rh": 0.067}, "rms_displacement_along_one_axis_at_0_K_Å": {"Nb": 0.035, "Rh": 0.035}}, "ground_state": {"method": "r²SCAN", "program": "dft", "energy_above_hull_meV_per_atom": 0, "magnetic_order": "none"}, "notes_on_the_results": {"notes": ["The zone's boundary is listed only where a wave doubles the cell. The softest mode there has 76% of its kinetic energy on Nb and 24% on Rh, and moves the atoms mostly across the wavevector.", "The spectrum has no gap wider than 6 cm⁻¹."]}, "run_times": {"this_property": ["r²SCAN single point (8 atoms, 864 k-points): 5 s on 4 vCPUs (AMD EPYC).", "r²SCAN single point, 8 runs: from 25 s (8 atoms, 864 k-points) to 99 s (16 atoms, 432 k-points) on 16 vCPUs, summing to 6.7 min.", "phonopy, phonon spectrum and thermal properties from given force constants (8 atoms): 2 s on 4 vCPUs (Intel Xeon).", "phonopy, phonon density of states from given force constants (8 atoms): 1 s on 4 vCPUs (Intel Xeon).", "phonopy, phonon dispersion from given force constants (8 atoms): 1 s on 4 vCPUs (Intel Xeon).", "Together these used 1.8 vCPU-hours."]}}